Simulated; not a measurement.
{"formula": "Y6Fe2Sn", "space_group": "Immm", "property": "orbital make-up of the electronic states", "method": {"name": "r²SCAN, with Löwdin's projections of the states", "program": "our DFT code", "known_error": "In our tests on 61 crystals, our DFT code and VASP agreed within 0.05 eV on a centre and 1 point on a share nine times in ten, but another choice of orbitals often changes a share by 10 to 60% of itself, and typically moves a centre by 0.1 eV, or by 0.3 for an early metal's d and 0.7 for a metal's p."}, "notes": ["Our DFT code projects the states on free atoms' orbitals, made orthogonal by Löwdin's method, and our own script averages over energy, so counts and shares are approximate.", "A shell's centre is the mean energy of the middle 80% of its filled states, over all its element's atoms, and its marks are the means around their 10% and 90% points. Its count includes its share of the bonds, so a formally empty shell has one too.", "Energies are from the Fermi level, and states are counted down to −12 eV, or −17 for Y 4d, Sn 5s and Sn 5p. A shell may have gaps between its marks, so its centre is a mean and needn't be a level. Weight in a distant band can pull a mark far out, and the centre too.", "Densities of states are of both spins, and are converged to about 5%, except beside narrow peaks and in dips. Those at the Fermi level are averaged over about 0.1 eV, so beside a steep edge they take in its tail.", "The rest of the states lies in shells that aren't named, such as most elements' outer s, or in no orbital, as between the atoms. Most metals' empty p shells aren't projected on, so their neighbours' counts and shares take in part of that weight.", "The d shell of Y is wide enough to take in part of the neighbours' states, so its weight in the filled states and at the Fermi level can be too high.", "These states are calculated without spin–orbit coupling, which would split Sn 5p.", "The remaining notes are on the crystal's structure and ground state.", "r²SCAN puts the magnetic metals Cr, Fe and Co too low in energy beside many of their compounds, so one that has been made can seem unstable, most of all where that element is among its competing phases.", "r²SCAN can give a metal moments that are too large, or that the real one lacks, and can choose the wrong order."], "caution": "The crystal's structure or ground state is in some doubt; see the notes after the results.", "structure": {"cell": {"a": 9.665, "b": 9.734, "c": 10.13}, "sites": [["Y", "8l", 0, 0.2879, 0.2323], ["Y", "8m", 0.2019, 0, 0.1852], ["Y", "8n", 0.2836, 0.3143, 0], ["Fe", "4g", 0, 0.1159, 0], ["Fe", "4i", 0, 0, 0.3915], ["Sn", "2b", 0, 0.5, 0.5], ["Sn", "2d", 0.5, 0, 0.5]], "relaxed_in": "r²SCAN", "starting_structure": "a calculated one from the Alexandria database"}, "values": {"filled_shells": {"Y 4d": {"electrons_per_atom": 2.1, "centre_eV": -1.43, "lower_mark_eV": -3.3, "upper_mark_eV": -0.3}, "Fe 3d": {"electrons_per_atom": 6.8, "centre_eV": -2.23, "lower_mark_eV": -3.5, "upper_mark_eV": -0.7}, "Sn 5s": {"electrons_per_atom": 1.4, "centre_eV": -7.63, "lower_mark_eV": -7.9, "upper_mark_eV": -5.8}, "Sn 5p": {"electrons_per_atom": 3.2, "centre_eV": -2.27, "lower_mark_eV": -3.6, "upper_mark_eV": -1.0}}, "states_at_the_fermi_level_per_eV_per_atom": 0.75, "mean_states_per_eV_per_atom_in_ranges_from_the_fermi_level": {"−1.5 to 0 eV": 0.99, "−0.3 to 0 eV": 0.83, "0 to 0.3 eV": 0.61, "0 to 1.5 eV": 1.18}, "shares_at_the_fermi_level_percent": {"Y 4d": 64, "Fe 3d": 18, "Sn 5p": 3, "the rest": 15}, "states_at_the_fermi_level_per_eV_per_atom_of_its_element": {"Y 4d": 0.72, "Fe 3d": 0.62, "Sn 5s": 0.017, "Sn 5p": 0.19}}, "ground_state": {"method": "r²SCAN", "program": "our DFT code", "energy_above_hull_meV_per_atom": 70, "magnetic_order": "ferromagnetic", "kind_of_order_is_decided_in_this_method": false}, "notes_on_the_results": {"notes": ["Within 1.5 eV of the Fermi level the density of states, per eV and atom and averaged over about 0.1 eV, is highest (1.57) at the upper end of that range. Within 1.5 eV of the Fermi level it is lowest (0.57) at +0.20 eV.", "The remaining notes are on the crystal's structure and ground state.", "The crystal's relaxation moved far from the starting structure.", "The magnetic order is undecided, since the lowest states are too close to rank with confidence."]}, "run_times": {"this_property": ["Our DFT code, r²SCAN single point with density of states (18 atoms, 5×5×5 k-mesh, 10×10×10 k-mesh for the density of states, spin-polarised): 2.3 min on 16 vCPUs (AMD EPYC)."]}}